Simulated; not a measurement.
{"formula": "Zn5TeSe4", "space_group": "I-4m2", "property": "point defect", "of": {"defect": "Te vacancy"}, "method": {"name": "r²SCAN supercell at one k-point, searched from several starting structures in PBEsol, corrected for its size, and set against HSE06's band edges", "program": "VASP 6.6.1, with our DFT code for the band edges and the permittivity, and pydefect 0.10.1 for the correction", "known_error": "Seven anion vacancies' levels were 0.6 eV from measured ones on average; formation energies were 0.5 eV off for Schottky and Frenkel pairs, nearly all in halides, and a like calculation of neutral oxygen vacancies was 0.8 eV off."}, "notes": ["Charges from +2 to 0 were calculated, in a supercell of 90 atoms whose images lie 12.2 Å apart. There, at one mean-value k-point, away from Γ, VASP relaxed seven defect structures with PBEsol, and then, with r²SCAN, the best at each charge that the defect held. A relaxation stops, often at its first step in the second functional, once it is predicted to gain under 4 meV more in the first or 8 meV in the second, and that gain is counted. One that runs out of steps may have up to 50 meV left. The size correction (after Kumagai and Oba) uses a static permittivity of 9.7 to 9.8 by axis.", "The remaining notes are on the crystal's structure and ground state.", "The gap in r²SCAN is typically 20 to 30% too narrow, by our tests.", "With spin–orbit coupling a gap in r²SCAN is usually too narrow, so it needn't be nearer the real one than the gap without."], "caution": "Some of these results are doubtful; see the notes after them.", "structure": {"cell": {"a": 4.078, "c": 28.681}, "sites": [["Zn", "2a", 0, 0, 0], ["Zn", "4e", 0, 0, 0.1937], ["Zn", "4e", 0, 0, 0.4033], ["Te", "2c", 0, 0.5, 0.25], ["Se", "4f", 0, 0.5, 0.0483], ["Se", "4f", 0, 0.5, 0.6451]], "relaxed_in": "r²SCAN", "starting_structure": "a calculated one from the Materials Project"}, "values": {"host_band_gap_eV": 2.07, "stable_charges": null, "transition_levels": [{"charges": "+2/0", "above_valence_band_eV": 0.99, "below_conduction_band_eV": 1.08}], "formation_energy_with_fermi_level_at_valence_band_top_eV": {"+2": -0.16, "+1": 1.25, "0": 1.81}, "formation_energy_with_fermi_level_in_mid_gap_eV": 1.81, "growth_for_these_energies": {"favours_the_defect": "most", "chemical_potentials_from_elements_at_0_K_eV": {"Te": -1.14}, "in_equilibrium_with": ["the phases into which the crystal would decompose, in its place", "elemental Zn", "solid ZnTe from the Materials Project"]}, "opposite_growth": {"chemical_potentials_from_elements_at_0_K_eV": {"Te": 0.0}, "in_equilibrium_with": ["the phases into which the crystal would decompose, in its place", "elemental Te"], "adds_to_formation_energy_eV": 1.14}, "capture_of_a_carrier": {"charge_before": 1, "captures": "hole", "zero_phonon_line_eV": 1.41, "relaxation_energy_eV": 1.17, "mean_phonon_energy_meV": 13, "huang_rhys_factor": 90.1, "classical_barrier_to_nonradiative_capture_eV": 0.01, "emission_peak_if_radiative_eV": null, "emission_width_at_300_K_eV": null}}, "ground_state": {"method": "r²SCAN", "program": "our DFT code", "energy_above_hull_meV_per_atom": 15, "magnetic_order": "none"}, "notes_on_the_results": {"notes": ["Aligned by the mean electrostatic potential, HSE06's valence-band top lies 0.29 eV below r²SCAN's, and its conduction-band bottom 0.21 eV above r²SCAN's, whose gap is 1.57 eV with the supercell's settings. These values leave out spin–orbit coupling, which narrows the ground state's gap by 0.21 eV. Unless it is said below, a deep level stays put while those edges move, so its depth changes by that edge's shift.", "The level (+2/0) takes more than one electron at once (negative U), and there the charge +1 lies 0.43 eV higher.", "At a charge of +2, its 4 nearest Zn (at first 2.60 Å away) move about 0.5 Å outwards. At a charge of 0, its 4 nearest Zn (at first 2.60 Å away) move by up to 0.4 Å outwards and 0.7 Å inwards.", "These energies put the crystal 15 meV per atom above its competing phases of other formulas, which is within the functional's error, so it is taken as level with them, which narrows the chemical potentials' range or fixes them.", "At a charge of +1 the defect can capture a hole from the valence-band top, which frees 1.41 eV. The atoms then move, by 8.8 amu^½ Å in mass-weighted distance, and give 1.17 eV to phonons, so the emission peaks at 0.24 eV. Of that relaxation, 0.07 eV is the correction for the cell's size, mostly for the ions' polarisation beyond it. The motion and its forces are only those within the cell. By the forces that set off that motion, the phonons' mean energy is 13 meV, and so the Huang–Rhys factor is 90. That makes the band 0.29 eV wide at half its height in the cold, and 0.58 eV at 300 K. The two states' parabolas cross 0.01 eV up, which is the classical barrier to capture without light. Any error in HSE06's gap passes into these energies. This capture is at the level (+2/+1), 1.41 eV above the valence-band top and 0.66 eV below the conduction-band bottom. That isn't among the levels above, since the state at a charge of +1 misses being stable by 0.43 eV where it comes nearest. In that state, with one unpaired electron and 48% of the atoms' spin on two Zn, its 4 nearest Zn (at first 2.60 Å away) move by up to 0.4 Å outwards and 0.2 Å inwards. Stiff modes rule the phonons' mean energy, so the Huang–Rhys factor is a lower bound. By these energies so much of what the capture frees goes to phonons that it would hardly give light, so its peak and width are only for information. In our tests in GaN, this method's emission peaks were 0.15 to 0.9 eV too low.", "No run was made at a negative charge, since the search stops where PBEsol shows no level of the defect's own for more electrons, so such a state isn't ruled out.", "A separate search, for the crystal's doping limits, found this defect lower, with a formation energy at the valence-band top of 3.65 eV at a charge of −1 and 5.14 eV at −2. So which charges are stable isn't settled, nor is any level or energy that this undercuts.", "These numbers aren't settled, and are only for information. The charges that came out stable are +2 and 0.", "With the Fermi level less than 0.08 eV above the valence-band top its energy is below zero, so it would form until it had pushed the Fermi level back."]}, "run_times": {"this_property": ["Our DFT code, r²SCAN single point (10 atoms, 49 k-points): 7 s on 4 vCPUs (Intel Xeon 6975P-C).", "Our DFT code, HSE06 single point (10 atoms, 49 k-points): 40 s on 16 vCPUs (Intel Xeon).", "Our DFT code, r²SCAN single point with band energies (10 atoms, 81 k-points, bands at 4 k-points): 9 s on 4 vCPUs (Intel Xeon 6975P-C).", "Our DFT code, r²SCAN DFPT Γ-point phonons, permittivity and Born charges with their ground state (10 atoms, 81 k-points, 392-point k-mesh for the density and further k-points of its own for the field's response): 68 s on 16 vCPUs (AMD EPYC).", "pydefect, finite-size charge corrections, 8 runs: 2 to 4 s each on 4 vCPUs, summing to 21 s.", "Its runs, timed or not, include those on the perfect crystal, and any on an element, but not those behind its hull of competing phases."]}}